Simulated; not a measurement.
{"formula": "YPd2Bi", "space_group": "Fm-3m", "property": "phonon-limited electrical resistivity", "method": {"name": "An attempt at harmonic phonons and their coupling to the electrons by linear response in r²SCAN, without spin–orbit coupling", "program": "dft", "known_error": "In our tests, several metals that have been made had an imaginary phonon in PBEsol, and of the 48 that didn't, three had one in r²SCAN."}, "structure": {"cell": {"a": 6.893}, "sites": [["Y", "4a", 0, 0, 0], ["Pd", "8c", 0.25, 0.25, 0.25], ["Bi", "4b", 0.5, 0.5, 0.5]], "relaxed_in": "r²SCAN", "starting_structure": "a calculated one from the Materials Project"}, "values": {"resistivity_300K_microohm_cm": null}, "ground_state": {"method": "r²SCAN", "program": "dft", "energy_above_hull_meV_per_atom": 107, "magnetic_order": "none"}, "notes_on_the_results": {"notes": ["No value is given. In r²SCAN it has an imaginary harmonic phonon, of 3.7i meV at q = (1, 0, 0) in the reciprocal axes of the cell that is given. The crystal may distort, or be held by its atoms' own motion, or the functional may be wrong. A mode this small can also come from too few k-points. Over the two modes of that frequency, Pd has 85% of the atoms' mean square displacement. Of the mean square motion between Pd and its nearest neighbours (Y and Bi), 10% is along the bonds and the rest across them. Spin–orbit coupling is left out, which may matter with Bi."]}, "run_times": {"this_property": ["r²SCAN single point (4 atoms, 5×5×5 k-mesh): 5 s on 4 vCPUs (Intel Xeon).", "r²SCAN relaxation, 2 runs (4 atoms, 4 steps): 8 s (8×8×8 k-mesh) and 18 s (14×14×14 k-mesh) on 4 vCPUs (Intel Xeon).", "r²SCAN DFPT electron–phonon coupling with its ground state, Boltzmann resistivity and Eliashberg equations, stopped early after an imaginary phonon (4 atoms, 432 k-points, 16-point q-mesh): 93 s on 16 vCPUs (Intel Xeon).", "Together these used 27 vCPU-minutes."]}}